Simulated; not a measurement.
{"formula": "Ga2O3", "space_group": "C2/m", "property": "point defect", "of": {"defect": "Ag on Ga's site", "site": ["Ga", "4i", 0.0905, 0, 0.2948]}, "method": {"name": "HSE06 supercell at one k-point, with the atoms relaxed from where r²SCAN left them after a search in PBEsol, and corrected for its size", "program": "VASP 6.6.1, with our DFT code for the band gap and the permittivities, and pydefect 0.10.1 for the correction", "known_error": "Twelve levels of V to Ni in five semiconductors, none an oxide or halide, lay 0.2 eV too near the valence band on average and up to 0.75; those tests had no relaxation in the hybrid and no 4d or 5d guest. This method failed a later check on impurities of many sorts, though it would have passed without the cases in Ge. It missed 11 of 52 measured levels, and we allowed at most a fifth. With each missed one put at a band edge, it was off by 17% of the gap on average, and a guess of mid-gap by 24%. That leaves out 54 more, which it hadn't settled or hadn't been run for. Of the 33 in hosts other than Ge it missed 2, and was off by 9%, against that guess's 24%."}, "notes": ["Each charge's spin was chosen at a k-point that splits degenerate levels, and in PBEsol unless another came close there, so a higher one may be the true one. Only the nearest neighbours are listed, so longer bonds may be left out. An element's sites are numbered in the order in which the structure lists them.", "The remaining notes are on the crystal's structure and ground state.", "The gap in r²SCAN is typically 20 to 30% too narrow, by our tests."], "caution": "Some of these results are doubtful; see the notes after them.", "structure": {"cell": {"a": 12.255, "b": 3.039, "c": 5.808, "beta": 103.81}, "sites": [["Ga", "4i", 0.0905, 0, 0.2948], ["Ga", "4i", 0.3413, 0, 0.1855], ["O", "4i", 0.1642, 0, 0.6092], ["O", "4i", 0.1733, 0, 0.0635], ["O", "4i", 0.4963, 0, 0.7562]], "relaxed_in": "r²SCAN", "starting_structure": "a measured one from the Crystallography Open Database"}, "values": {"stable_charges": null, "transition_levels": null}, "ground_state": {"method": "r²SCAN", "program": "our DFT code", "energy_above_hull_meV_per_atom": 0, "magnetic_order": "none"}, "notes_on_the_results": {"notes": ["Charges from +4 to −4 were calculated, in a supercell of 80 atoms whose images lie 9.5 Å apart. There, at one mean-value k-point, away from Γ, VASP relaxed 111 defect structures with PBEsol, and then, with r²SCAN, the best at each charge that the defect held. A relaxation stops, often at its first step in the second functional, once it is predicted to gain under 4 meV more in the first or 8 meV in the second, and that gain is counted. One that runs out of steps may have up to 50 meV left. The size correction (after Kumagai and Oba) uses a static permittivity of 10.0 to 12.4 by axis. Each of two sites of Ga had its own search through the charges. The numbers here are for the site Ga1, on which the defect costs least in PBEsol at a charge of −2.", "The defect's levels aren't settled, since at a charge of 0 a run didn't finish or didn't settle. The study goes on without counting those runs of the defect, so none of the numbers below is settled.", "VASP then relaxed the perfect cell and six of the defect's structures in HSE06, on the same lattice. The perfect cell's atoms moved by up to 0.01 Å, which gained 0.03 eV, and the defect's structures were given the same moves beforehand. The valence-band top is the perfect cell's highest level, moved by r²SCAN's step from its k-point to the true top. The gap of 4.21 eV is HSE06's by our DFT code on r²SCAN's structure, plus the 0.03 eV by which relaxing widened it at the cell's k-point.", "As the Fermi level rises through the gap, the defect's charge goes from +3 to +1, then 0, then −1, then −2. (+3/+1) lies 0.44 eV above the valence-band top and 3.77 eV below the conduction-band bottom. It takes more than one electron at once, but there the charge +2 lies 0.05 eV higher, so near that a negative U isn't shown. (+1/0) lies 0.96 eV above the valence-band top and 3.25 eV below the conduction-band bottom. (0/−1) lies 1.92 eV above the valence-band top and 2.29 eV below the conduction-band bottom. (−1/−2) lies 3.14 eV above the valence-band top and 1.07 eV below the conduction-band bottom.", "Counting from the valence-band top, the study from r²SCAN's energies, in HSE06's gap of 4.18 eV on r²SCAN's structure, has (+2/+1) at 0.55 eV; (+1/0) at 1.01 eV; (0/−1) at 2.30 eV; (−1/−2) at 3.28 eV.", "At a charge of −2, it has 4 O at 2.11 to 2.23 Å, where Ga had 4 O at 1.83 to 1.86 Å. At a charge of −1, with one unpaired electron and 54% of the atoms' spin on one Ag, it has 4 O at 1.95 to 2.21 Å, where Ga had 4 O at 1.83 to 1.86 Å, and lies 0.4 Å off the site. At a charge of 0, it has 4 O at 1.87 to 2.21 Å, where Ga had 4 O at 1.83 to 1.86 Å, and lies 0.6 Å off the site. At a charge of +1, with one unpaired electron and 76% of the atoms' spin on one O, it has 3 O at 1.87 to 2.10 Å, where Ga had 4 O at 1.83 to 1.86 Å (of which 1 O is now 2.40 Å away), and lies 0.7 Å off the site. At a charge of +3, with one unpaired electron and 94% of the atoms' spin on two O, it has 4 O at 1.88 to 2.06 Å, where Ga had 4 O at 1.83 to 1.86 Å (of which 1 O is now 2.87 Å away), and lies 1.1 Å off the site, and one O atom has moved 1.9 Å off its site, and two O have formed a bond of 1.29 Å.", "The defect's own relaxation in HSE06 gained 0.08 eV at +3, 0.48 eV at +2, 0.40 eV at +1, 0.04 eV at 0, 0.03 eV at −1 and 0.07 eV at −2.", "At a charge of 0 the defect can capture an electron from the conduction-band bottom, which frees 2.29 eV. Its luminescence isn't settled, since its levels aren't, so these numbers are only for information. The atoms then move, by 2.6 amu^½ Å in mass-weighted distance, and give 0.93 eV to phonons, so the emission peaks at 1.36 eV. Of that relaxation, 0.35 eV is the correction for the cell's size, mostly for the ions' polarisation beyond it. The motion and its forces are only those within the cell. By the forces that set off that motion, the phonons' mean energy is 73 meV, and so the Huang–Rhys factor is 13. That makes the band 0.61 eV wide at half its height in the cold, and 0.65 eV at 300 K. The two states' parabolas cross 0.50 eV up, which is the classical barrier to capture without light. Any error in HSE06's gap passes into these energies.", "At a charge of 0 at least one starting structure didn't settle, or rearranged the whole cell, and is left out. Where Ag has a partly filled d or f shell, its levels are less sure, since its starting structures and spins come from semilocal functionals, and a hybrid too can misplace such a shell.", "The levels on the other site are only for information, and are from r²SCAN's energies, counted from HSE06's valence-band top. On Ga2 it costs 0.83 eV less in mid-gap, and has (+2/+1) at 0.64 eV; (+1/0) at 1.35 eV; (0/−1) at 2.64 eV; (−1/−2) at 3.63 eV, though that isn't settled. On Ga2 the levels aren't settled, since at a charge of 0 a run didn't finish or didn't settle. So a lower state on another site may have been missed.", "No functional gave this defect settled charges or levels, so there are none to compare. The defect wasn't calculated in DD-RSH-CAM.", "Across a series of dopants on Ga's site in this crystal, r²SCAN and HSE06 agree on the trend of the levels that both give as values. Among 8 dopants, 25 pairs of those levels have the same charges and lie at least 5% of the gap apart in some functional, and both put 25 of these pairs in the same order. That leaves out any level that one of them doesn't settle, on which they may agree less. On whether a dopant can turn positive, negative, both or neither anywhere in the gap, they agree for 9 of the 10 whose stable charges both give. DD-RSH-CAM has too few of those levels to be compared."]}, "run_times": {"this_property": ["Our DFT code, r²SCAN single point (10 atoms, 96 k-points): 14 s on 4 vCPUs (Intel Xeon).", "Our DFT code, HSE06 single point with band energies (10 atoms, 72 k-points, bands at 5 k-points): 32 s on 16 vCPUs (Intel Xeon).", "Our DFT code, r²SCAN single point with band energies (10 atoms, 200 k-points, bands at 4 k-points): 5 s on 4 vCPUs (Intel Xeon).", "Our DFT code, r²SCAN DFPT Γ-point phonons, permittivity and Born charges with their ground state (10 atoms, 96 k-points, further k-points of its own for the field's response): 20 s on 16 vCPUs (Intel Xeon).", "pydefect, finite-size charge corrections, 106 runs: 2 to 4 s each on 4 vCPUs, summing to 4.9 min.", "Its runs, timed or not, include those on the perfect crystal, and the semilocal search for the defect's structures."]}}